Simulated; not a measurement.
{"formula": "GaVO4", "space_group": "C2/m", "property": "point defect", "of": {"defect": "F on O's site", "site": ["O", "4i", 0.3712, 0, 0.3046]}, "method": {"name": "r²SCAN supercell at one k-point, searched from several starting structures in PBEsol, corrected for its size, and set against HSE06's band edges", "program": "VASP 6.6.1, with our DFT code for the band edges and the permittivity, and pydefect 0.10.1 for the correction"}, "notes": ["Only the nearest neighbours are listed, so longer bonds may be left out. In such a compound of V, HSE06's gap may be too wide as well as too narrow, and the levels' depths err with it. The edges' error also passes into the formation energies of charged states, and of those with a shallow or localised carrier.", "The remaining notes are on the crystal's structure and ground state.", "In our tests on thirteen oxides of pentavalent V, the gap in r²SCAN was from 13% narrower than the measured one to 30% wider, and more often wider."], "caution": "Some of these results are doubtful; see the notes after them.", "values": {"host_band_gap_eV": 3.71, "stable_charges": [1, 0], "further_charges_may_be_stable": true, "transition_levels": [{"charges": "+1/0", "above_valence_band_eV": 2.92, "below_conduction_band_eV": 0.79, "kind": "electron localised at the defect"}], "formation_energy_with_fermi_level_at_valence_band_top_eV": {"+1": -2.33, "0": 0.6}, "formation_energy_with_fermi_level_in_mid_gap_eV": -0.47, "growth_for_these_energies": {"favours_the_defect": "most", "chemical_potentials_from_elements_at_0_K_eV": {"F": -2.85, "O": -1.43}, "in_equilibrium_with": ["the phases into which the crystal would decompose, in its place", "solid Ga₂O₃ from the Materials Project", "solid GaV₃O₉ from Alexandria", "solid GaF₃ from the Materials Project", "solid V₆O₁₃ from the Materials Project"]}, "unpaired_electrons": {"+1": 0, "0": 1}, "capture_of_a_carrier": {"charge_before": 0, "captures": "hole", "zero_phonon_line_eV": 2.92, "relaxation_energy_eV": 0.78, "mean_phonon_energy_meV": 83, "huang_rhys_factor": 9.4, "classical_barrier_to_nonradiative_capture_eV": 1.47, "emission_peak_if_radiative_eV": 2.14, "emission_width_at_300_K_eV": 0.62}}, "structure": {"cell": {"a": 12.028, "b": 3.615, "c": 6.548, "beta": 107.58}, "sites": [["Ga", "4i", 0.1991, 0, 0.3076], ["V", "4i", 0.0996, 0, 0.7348], ["O", "4i", 0.0488, 0, 0.3491], ["O", "4i", 0.1366, 0, 0.9978], ["O", "4i", 0.2557, 0, 0.6515], ["O", "4i", 0.3712, 0, 0.3046]], "relaxed_in": "r²SCAN", "starting_structure": "a calculated one from the Alexandria database"}, "ground_state": {"method": "r²SCAN", "program": "our DFT code", "energy_above_hull_meV_per_atom": 24, "magnetic_order": "none"}, "notes_on_the_results": {"notes": ["Charges from +1 to −1 were calculated, in a supercell of 96 atoms whose images lie 9.8 Å apart. There, at one mean-value k-point, away from Γ, VASP relaxed twelve defect structures with PBEsol, and then, with r²SCAN, the best at each charge that the defect held. A relaxation stops, often at its first step in the second functional, once it is predicted to gain under 4 meV more in the first or 8 meV in the second, and that gain is counted. One that runs out of steps may have up to 50 meV left. The size correction (after Kumagai and Oba) uses a static permittivity of 16 to 75 by axis. Of three sites it is on the one that is lowest at a charge of +1, by 0.13 and 0.26 eV in PBEsol. Its other charges were started only there, and on another site its levels may differ. Of the four sites that O has, only three were calculated.", "Aligned by the mean electrostatic potential, HSE06's valence-band top lies 0.69 eV below r²SCAN's, and its conduction-band bottom 0.50 eV above r²SCAN's, whose gap is 2.53 eV with the supercell's settings. Unless it is said below, a deep level stays put while those edges move, so its depth changes by that edge's shift.", "At the level (+1/0) the electron is localised on a single V (one with 1 F and 5 O neighbours). Its energy is taken from the orbital that it fills, in the distorted cell with that orbital empty, since r²SCAN would spread it out, and moves with the conduction-band bottom from r²SCAN to HSE06. It isn't known whether the defect can turn negative, since no starting structure put a second electron into the first one's distortion.", "At a charge of +1, it has 2 V at 2.00 Å and 1 Ga at 2.24 Å, where O had 2 V at 1.87 Å and 1 Ga at 2.08 Å. At a charge of 0 the defect has the localised electron. 76% of its orbital is on one V, with 9% on one O nearby. The V's 5 bonds to O, of 1.66 to 2.31 Å, change by between −0.01 and +0.11 Å, and its bond to F, of 2.00 Å, hardly changes.", "These energies put the crystal 9 meV per atom above its competing phases of other formulas, which is within the functional's error, so it is taken as level with them, which narrows the chemical potentials' range or fixes them.", "At a charge of 0 the defect can capture a hole from the valence-band top, which frees 2.92 eV. The atoms then move, by 1.5 amu^½ Å in mass-weighted distance, and give 0.78 eV to phonons, so the emission peaks at 2.14 eV. Of that relaxation, 0.28 eV is the correction for the cell's size, mostly for the ions' polarisation beyond it. The motion and its forces are only those within the cell. By the forces that set off that motion, the phonons' mean energy is 83 meV, and so the Huang–Rhys factor is 9.4. That makes the band 0.60 eV wide at half its height in the cold, and 0.62 eV at 300 K. The two states' parabolas cross 1.5 eV up, which is the classical barrier to capture without light. Any error in HSE06's gap passes into these energies. Stiff modes rule the phonons' mean energy, so the Huang–Rhys factor is a lower bound. The hole is taken from its band's edge, though by this method it first traps itself in this crystal, by 0.49 eV, which would lower the zero-phonon line by as much. In our tests in GaN, this method's emission peaks were 0.15 to 0.9 eV too low.", "At a charge of −1 the extra electrons spread widely from each of the search's usual starting structures that settled in PBEsol, whose conduction band lies too low. A DX centre isn't ruled out.", "By this method an electron also traps itself in the perfect crystal, by 0.50 eV, so no more than the rest of its depth binds it to the defect.", "F₂ and O₂ are taken as no richer than at 1000 K and 1 bar, and all else is at 0 K. With the Fermi level less than 2.33 eV above the valence-band top its energy is below zero, so it would form until it had pushed the Fermi level back.", "The remaining notes are on the crystal's structure and ground state.", "The crystal lies 24 meV per atom above another structure of this formula, one built by analogy with a form of InVO₄, in space group Cmcm."], "on_the_method": {"known_error": "Twenty donors' levels were 0.15 eV from measured ones on average, but the seven deeper than 0.1 eV were 0.4 off and the worst 1.4; formation energies were 0.5 eV off for Schottky and Frenkel pairs, nearly all in halides, and a like calculation of neutral oxygen vacancies was 0.8 eV off."}}, "run_times": {"this_property": ["Our DFT code, r²SCAN single point (12 atoms, 80 k-points): 9 s on 4 vCPUs (Intel Xeon).", "Our DFT code, HSE06 single point with band energies (12 atoms, 80 k-points, bands at 7 k-points): 1.8 min on 16 vCPUs (Intel Xeon).", "Our DFT code, r²SCAN single point with band energies (12 atoms, 196 k-points, bands at 4 k-points): 8 s on 4 vCPUs (Intel Xeon).", "Our DFT code, r²SCAN DFPT Γ-point phonons, permittivity and Born charges with their ground state (12 atoms, 108 k-points, further k-points of its own for the field's response): 27 s on 16 vCPUs (AMD EPYC).", "pydefect, finite-size charge corrections, 14 runs: 2 to 6 s each on 4 vCPUs (AMD EPYC), summing to 50 s.", "Its runs, timed or not, include those on the perfect crystal, and any on an element, but not those behind its hull of competing phases."]}}